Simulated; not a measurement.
{"formula": "Y5Zr3", "space_group": "Cmmm", "property": "electric field gradients and quadrupole couplings", "method": {"name": "r²SCAN", "program": "dft", "known_error": "In our tests on 74 crystals, 83 quadrupole couplings of various elements lay typically 10% from the measured ones, and within 25% four times in five, though small ones can be far off."}, "notes": ["The gradients are for atoms at rest. Vzz is the tensor's principal value of largest size. A coupling is the size of eQVzz/h, for the isotope's tabulated quadrupole moment Q (Stone, IAEA, INDC(NDS)-0833, 2021). A site's number counts its element's sites in the structure's order."], "caution": "Some of these results are doubtful; see the notes after them.", "structure": {"cell": {"a": 9.679, "b": 9.888, "c": 4.777}, "sites": [["Y", "2a", 0, 0, 0], ["Y", "4e", 0.25, 0.25, 0], ["Y", "4j", 0, 0.2583, 0.5], ["Zr", "2b", 0.5, 0, 0], ["Zr", "4h", 0.2689, 0, 0.5]], "relaxed_in": "r²SCAN", "starting_structure": "a calculated one from the Alexandria database"}, "values": {"sites": {"Y1": {"Vzz_1e21_V_per_m2": 3.83, "asymmetry": 0.34}, "Y2": {"Vzz_1e21_V_per_m2": -6.55, "asymmetry": 0.68}, "Y3": {"Vzz_1e21_V_per_m2": -2.78, "asymmetry": 0.24}, "Zr1": {"Vzz_1e21_V_per_m2": 2.21, "asymmetry": 0.52, "Vzz_axis": "along b", "isotope": "91Zr", "quadrupole_coupling_size_MHz": 9.39, "highest_NQR_line_MHz": 2.69}, "Zr2": {"Vzz_1e21_V_per_m2": 2.88, "asymmetry": 0.28, "Vzz_axis": "along b", "isotope": "91Zr", "quadrupole_coupling_size_MHz": 12.3, "highest_NQR_line_MHz": 3.63}}}, "ground_state": {"method": "r²SCAN", "program": "dft", "energy_above_hull_meV_per_atom": 171, "magnetic_order": "none"}, "notes_on_the_results": {"notes": ["At Y1, Y2 and Y3, a coarser mesh of k-points may change the gradient by up to a quarter, or by 0.04 × 10²¹ V/m² where it is small."]}, "run_times": {"this_property": ["r²SCAN single point with electric field gradients, 2 runs (8 atoms): 6 s (900 k-points) and 29 s (1,728 k-points) on 16 vCPUs."]}}